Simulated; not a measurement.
{"formula": "SrIrPdGaSn", "space_group": "P4/nmm", "property": "band gap", "method": {"name": "HSE06, without phonons or spin–orbit coupling", "program": "dft", "known_error": "In our tests HSE06 closed several narrow gaps, of up to 0.3 eV, and an optical one of 0.75 eV. A zero can also be false where the real crystal has a lower symmetry."}, "values": {"band_gap_eV": 0.0, "band_gap_with_spin_orbit_eV": null}, "structure": {"origin_choice": 2, "cell": {"a": 4.565, "c": 10.191}, "sites": [["Sr", "2c", 0.25, 0.25, 0.2585], ["Ir", "2c", 0.25, 0.25, 0.6055], ["Pd", "2a", 0.75, 0.25, 0], ["Ga", "2b", 0.75, 0.25, 0.5], ["Sn", "2c", 0.25, 0.25, 0.8634]], "relaxed_in": "r²SCAN", "starting_structure": "a calculated one from the Open Quantum Materials Database"}, "ground_state": {"method": "r²SCAN", "program": "dft", "energy_above_hull_meV_per_atom": 47, "band_gap_eV": 0.0, "band_gap_with_spin_orbit_eV": 0.0, "magnetic_order": "none"}, "notes_on_the_results": {"notes": ["HSE06 with spin–orbit coupling wasn't run, since so plain a metal would have no gap with it either."]}, "run_times": {"this_property": ["HSE06 single point with band energies (10 atoms, 72 k-points, bands at 8 k-points): 26 s on 16 vCPUs (AMD EPYC)."]}}